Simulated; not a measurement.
{"formula": "Ni2SiO4", "space_group": "Fd-3m", "property": "the elastic constants, and the bulk, shear and Young's moduli", "method": {"name": "small strains, starting from the crystal as relaxed in BEEF-vdW", "program": "VASP 6.6.1", "run_in": "BEEF-vdW", "as_run": ["VASP strained the relaxed crystal, in BEEF-vdW."], "in_general": "The cell is strained slightly along each independent direction, its atoms are relaxed, and the elastic constants are read from the stresses, in the ground state's own method and magnetic order. The moduli are Hill's means for a dense polycrystal at 0 K. They say how a perfect crystal gives at first, and nothing of when it yields or breaks. Our DFT code, VASP or ABINIT gives the forces and stresses, and our own scripts fit the constants to them. Outside our DFT code they also relax the atoms, and they correct VASP's stress for its cutoff."}, "notes": ["VASP strained the relaxed crystal, in BEEF-vdW."], "values": {"bulk_modulus_in_GPa": 188, "shear_modulus_in_GPa": 86, "Young's_modulus_in_GPa": 224}, "structure": {"origin_choice": 2, "cell": {"a": 8.161}, "sites": [["Ni", "16c", 0, 0, 0], ["Si", "8b", 0.375, 0.375, 0.375], ["O", "32e", 0.2569, 0.2569, 0.2569]], "relaxed_in": "BEEF-vdW", "starting_structure": "a measured one from the Crystallography Open Database"}, "notes_on_the_results": {"notes": ["Elastic constants in GPa (atoms relaxed under strains of about 1%, averaged over magnetic domains): C₁₁ = 306, C₁₂ = 129, C₄₄ = 84.4.", "A polycrystal, by Hill's mean: bulk modulus 188 GPa, shear modulus 86.0 GPa, Young's modulus 224 GPa, Poisson's ratio 0.30."]}, "run_times": {"this_calculation": ["The learned potential PET-OMat, finite-difference Hessian to precondition DFT's relaxation, 5 runs (28 atoms): 15 to 18 s each on 4 vCPUs (AMD EPYC), summing to 82 s.", "VASP, BEEF-vdW relaxation in a fixed cell for the elastic constants, 5 runs (28 atoms, 64 k-points, spin-polarised): from 7.4 min (2 steps) to 18 min (3 steps) on 32 vCPUs (AMD EPYC), summing to 75 min.", "Together these used 40 vCPU-hours."]}}